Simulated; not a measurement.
{"formula": "Ca3BrCl5", "space_group": "Cmmm", "property": "band gap", "method": {"name": "HSE06, without phonons or spin–orbit coupling, but for the values that name the coupling", "program": "dft"}, "values": {"band_gap_eV": 6.45, "gap_type": "direct", "valence_top_at": "Γ", "conduction_bottom_at": "Γ", "least_direct_gap_eV": 6.45, "band_gap_with_spin_orbit_eV": 6.42}, "structure": {"cell": {"a": 8.967, "b": 27.645, "c": 4.177}, "sites": [["Ca", "2a", 0, 0, 0], ["Ca", "2c", 0.5, 0, 0.5], ["Ca", "4i", 0, 0.336, 0], ["Ca", "4j", 0, 0.174, 0.5], ["Br", "4i", 0, 0.103, 0], ["Cl", "4h", 0.1973, 0, 0.5], ["Cl", "4i", 0, 0.2368, 0], ["Cl", "4i", 0, 0.4351, 0], ["Cl", "8q", 0.1963, 0.3322, 0.5]], "relaxed_in": "r²SCAN+rVV10", "starting_structure": "a calculated one from the Alexandria database"}, "ground_state": {"method": "r²SCAN+rVV10", "program": "dft", "energy_above_hull_meV_per_atom": 16, "band_gap_eV": 5.52, "magnetic_order": "none"}, "notes_on_the_results": {"notes": ["The gap with spin–orbit coupling is HSE06's, less the 0.03 eV that the coupling takes from the gap in r²SCAN on this structure."], "on_the_method": {"known_error": "In our tests on 19 halides to which it gave over 6 eV, HSE06 was 2 eV narrower than the measured gap on average."}}, "run_times": {"this_property": ["HSE06 single point with band energies (18 atoms, 15 k-points, bands at 7 k-points): 13 s on 16 vCPUs (AMD EPYC).", "r²SCAN single point, 2 runs (18 atoms): 8 s (18 k-points) and 21 s (72 k-points) on 4 vCPUs (AMD EPYC).", "r²SCAN single point with band energies (18 atoms, 18 k-points, bands at 45 k-points): 9 s on 16 vCPUs (AMD EPYC).", "r²SCAN single point with band energies (18 atoms, 18 k-points, bands at 4 k-points): 18 s on 4 vCPUs (AMD EPYC).", "r²SCAN+SOC single point with band energies (18 atoms, 18 k-points, with a search for the band edges over many further k-points): 23 s on 16 vCPUs (AMD EPYC).", "Together these used 15 vCPU-minutes.", "Of these, the runs added for a study of the band edges with spin–orbit coupling (methods run: r²SCAN, r²SCAN+SOC) used 12 vCPU-minutes.", "A calculation may also rest on runs that weren't added for it."]}}